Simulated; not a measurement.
{"formula": "SrSnVF6", "space_group": "P-31c", "property": "orbital make-up of the electronic states", "method": {"name": "r²SCAN+U (U = 1 eV on V), with Löwdin's projections of the states", "program": "our DFT code", "known_error": "In our tests on eleven compounds of Cr to Ni, VASP's U, which acts on other orbitals than our DFT code's, gave the d states 1 to 9 points more of the valence edge, in one made the lowest empty state another band's, and moved the d states' centre up by up to 0.4 eV and the anion's p down by up to 0.6 in the five where those were compared, while another choice of orbitals often changes a share by 10 to 60% of itself."}, "notes": ["Our DFT code projects the states on free atoms' orbitals, made orthogonal by Löwdin's method, and our own script averages over energy, so counts and shares are approximate.", "A shell's centre is the mean energy of the middle 80% of its filled states, over all its element's atoms, and its marks are the means around their 10% and 90% points. Its count includes its share of the bonds, so a formally empty shell has one too.", "What a shell has below the lowest energy that is counted, as in the 2s bands of N, O and F, is left out, so its count can be short.", "Energies are from the valence-band top, and states are counted down to −12 eV, or −17 for Sn 5s. A shell may have gaps between its marks, so its centre is a mean and needn't be a level. Weight in a distant band can pull a mark far out, and the centre too.", "The U lowers the filled states of the shell that it acts on and raises the empty ones, so these figures depend on its size.", "The shares of the highest filled and the lowest empty state are means over any states that are degenerate with them. Those within 0.3 eV can differ, since a flatter band nearby can outweigh that state.", "The rest of the states lies in shells that aren't named, such as most elements' outer s, or in no orbital, as between the atoms. Most metals' empty p shells aren't projected on, so their neighbours' counts and shares take in part of that weight.", "The empty d shell of Sr is projected on for the shares, and not for the counts.", "The d shell of Sr is wide enough to take in part of the neighbours' states, so its weight in the filled states can be too high.", "These states are calculated without spin–orbit coupling, which would split Sn 5p.", "The remaining notes are on the crystal's structure and ground state.", "In our tests on five chlorides and bromides, the gap in r²SCAN with a U was up to 1.5 eV too narrow. We have tested no fluoride, whose gap may be several eV too narrow.", "r²SCAN+U can choose the wrong magnetic order, or give one to a crystal that really has none."], "caution": "The crystal's structure or ground state is in some doubt; see the notes after the results.", "values": {"filled_shells": {"Sn 5s": {"electrons_per_atom": 1.9, "centre_eV": -5.48, "lower_mark_eV": -8.9, "upper_mark_eV": -2.6}, "Sn 5p": {"electrons_per_atom": 0.7, "centre_eV": -6.86, "lower_mark_eV": -7.4, "upper_mark_eV": -5.5}, "V 3d": {"electrons_per_atom": 3.4, "centre_eV": -0.74, "lower_mark_eV": -6.4, "upper_mark_eV": 0.0}, "F 2p": {"electrons_per_atom": 5.7, "centre_eV": -6.05, "lower_mark_eV": -7.2, "upper_mark_eV": -5.1}}, "shares_within_0.3_eV_of_the_valence_band_top_percent": {"V 3d": 91, "F 2p": 7, "Sn 5p": 1, "the rest": 1}, "shares_within_0.3_eV_of_the_conduction_band_bottom_percent": {"Sn 5p": 71, "F 2p": 13, "Sr 4d": 3, "V 3d": 2, "the rest": 12}, "shares_of_the_highest_filled_state_percent": {"V 3d": 87, "F 2p": 11, "Sn 5s": 1}, "shares_of_the_lowest_empty_state_percent": {"Sn 5p": 67, "F 2p": 13, "Sr 4d": 3, "V 3d": 2, "the rest": 14}, "other_spins_edge_below_the_valence_band_top_eV": 2.33, "other_spins_edge_above_the_conduction_band_bottom_eV": 0.03, "top_and_bottom_have_opposite_spins": false}, "structure": {"cell": {"a": 6.027, "c": 9.13}, "sites": [["Sr", "2c", "1/3", "2/3", 0.25], ["Sn", "2b", 0, 0, 0], ["V", "2d", "2/3", "1/3", 0.25], ["F", "12i", 0.0412, 0.3671, 0.6297]], "relaxed_in": "r²SCAN+U (U = 1 eV on V)", "starting_structure": "a calculated one from the Alexandria database"}, "ground_state": {"method": "r²SCAN+U", "program": "our DFT code", "energy_above_hull_meV_per_atom": 162, "magnetic_order": "ferromagnetic", "kind_of_order_is_decided_in_this_method": false}, "notes_on_the_results": {"notes": ["The remaining notes are on the crystal's structure and ground state.", "The magnetic order is undecided, since the lowest states are too close to rank with confidence."]}, "run_times": {"this_property": ["Our DFT code, r²SCAN+U single point with density of states, 2 runs (18 atoms, 75 k-points, 726-point k-mesh for the density of states, spin-polarised): 30 to 38 s each on 16 vCPUs (AMD EPYC).", "Of these, the runs added for the analysis of the shells (methods run: r²SCAN+U) used 10 vCPU-minutes.", "Of these, the runs added for the analysis of the band edges (methods run: r²SCAN+U) used 8.0 vCPU-minutes.", "A calculation may also rest on runs that weren't added for it."]}}